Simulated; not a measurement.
{"formula": "LaCu3S3", "space_group": "R-3", "property": "lattice thermal conductivity", "of": {"temperature_K": 300}, "method": {"name": "the phonons' Boltzmann equation with three-phonon, four-phonon and isotope scattering, and wave-like tunnelling between branches, on forces from r²SCAN", "program": "The DFT code, phono3py 4.13 and FourPhonon 1.3, with our own scripts for the force constants", "known_error": "In our test of r²SCAN near 300 K on 7 crystals with such strongly damped phonons, it was typically a factor of 1.4 from the measured value, and mostly too low."}, "notes": ["The crystal is taken as perfectly ordered, and any mixing of its elements on one kind of site, as in a solid solution, would usually lower the conductivity, and greatly if their masses differ widely.", "The conductivity is a mean over directions, for the perfect lattice as it is at 0 K, whether or not that survives to this temperature.", "The force constants were fitted to the forces in 100 randomly displaced supercells, with Born charges found by perturbation theory with r²SCAN.", "The strongest bonds set the cubic forces' share, which says little of a loosely held atom.", "The carriers' medians are weighted by the heat that each mode carries, and that of the free path needn't be the product of the other two. These medians follow whichever modes still carry the heat, so more scattering can raise them.", "Branches are counted from the lowest at each wavevector.", "The phonons' mesh has 729 wavevectors, and a listed mode's share of the heat is that of all its equivalent wavevectors together. The modes nearest Γ also stand for the longer waves that the mesh misses, so their shares, and those of the lowest frequencies, depend on the mesh. The four-phonon rates are sampled at random, so the lifetime and share of a mode that is scattered mostly that way can be far off.", "Tunnelling between branches is in the conductivity, and is left out of the shares of the heat and of the medians.", "Wavevectors q are in the reciprocal axes of the conventional cell.", "The remaining notes are on the crystal's structure and ground state.", "r²SCAN puts Cu's and Ag's filled d levels too high, so such a compound's gap is typically 0.6 to 1.1 eV too narrow, and can close."], "caution": "Some of these results are doubtful; see the notes after them.", "values": {"conductivity_W_per_m_K": 1.4, "conductivity_by_axis_W_per_m_K": {"a": 1.5, "b": 1.5, "c": 1.2}, "isotopically_pure_conductivity_W_per_m_K": 1.4, "conductivity_in_100_nm_grains_W_per_m_K": 1.1, "conductivity_by_axis_within_one_100_nm_grain_W_per_m_K": {"a": 1.2, "b": 1.2, "c": 0.95}, "frequency_below_which_heat_is_carried_in_100_nm_grains_cm-1": {"50%": 46, "90%": 82}, "percent_of_heat_by_the_lowest_three_branches_in_100_nm_grains": 84, "lattice_thermal_diffusivity_mm2_per_s": 0.68, "isochoric_heat_capacity_MJ_per_m3_K": 2.06, "heat_carriers": {"median_free_path_nm": 20, "median_speed_km_per_s": 2.4, "median_lifetime_ps": 7.1, "percent_of_heat_capacity_that_carries_half_the_heat": 0.57}, "frequency_below_which_heat_is_carried_cm-1": {"50%": 40, "90%": 76}, "percent_of_heat_by_frequency_cm-1": {"0 to 20": 7, "20 to 30": 20, "30 to 40": 23, "40 to 50": 12, "50 to 60": 18, "60 to 70": 6, "70 to 80": 5, "80 to 90": 2, "90 to 100": 1, "over 100": 5}, "percent_of_heat_by_branch": {"1": 25, "2": 33, "3": 29, "4": 2, "5": 2, "6": 1, "7 to 42": 8}, "modes_that_carry_the_most_heat": [{"branch": 3, "at": "q = (1/9, 0, 0)", "equivalent_wavevectors": 6, "frequency_cm-1": 31, "speed_km_per_s": 4.7, "lifetime_ps": 16, "percent_of_heat": 7.2}, {"branch": 3, "at": "q = (0, 0, 1/3)", "equivalent_wavevectors": 2, "frequency_cm-1": 29, "speed_km_per_s": 5.1, "lifetime_ps": 29, "percent_of_heat": 4.8}, {"branch": 2, "at": "q = (1/9, 0, 0)", "equivalent_wavevectors": 6, "frequency_cm-1": 18, "speed_km_per_s": 2.8, "lifetime_ps": 26, "percent_of_heat": 4.2}, {"branch": 2, "at": "q = (1/9, 0, 1/3)", "equivalent_wavevectors": 6, "frequency_cm-1": 24, "speed_km_per_s": 2.8, "lifetime_ps": 22, "percent_of_heat": 3.0}, {"branch": 2, "at": "q = (0, 1/9, 1/3)", "equivalent_wavevectors": 6, "frequency_cm-1": 24, "speed_km_per_s": 2.7, "lifetime_ps": 22, "percent_of_heat": 2.9}, {"branch": 3, "at": "q = (1/9, 0, 1/3)", "equivalent_wavevectors": 6, "frequency_cm-1": 38, "speed_km_per_s": 4.2, "lifetime_ps": 8.8, "percent_of_heat": 2.7}, {"branch": 3, "at": "q = (0, 1/9, 1/3)", "equivalent_wavevectors": 6, "frequency_cm-1": 38, "speed_km_per_s": 4.3, "lifetime_ps": 8.0, "percent_of_heat": 2.5}, {"branch": 3, "at": "q = (1/9, 1/9, 0)", "equivalent_wavevectors": 6, "frequency_cm-1": 51, "speed_km_per_s": 4.1, "lifetime_ps": 7.9, "percent_of_heat": 2.0}], "heat_capacity_weighted_anharmonic_linewidth_percent_of_frequency": 5.1, "that_linewidth_without_four_phonon_scattering_percent": 3.2, "cubic_forces_at_classical_thermal_displacements_percent_of_harmonic": 24, "four_phonon_percent_of_heat_carrying_phonons_scattering": 29, "tunnelling_percent_of_conductivity": 17}, "structure": {"cell": {"a": 6.753, "c": 20.017}, "sites": [["La", "6c", 0, 0, 0.1665], ["Cu", "18f", -0.0002, 0.3397, 0.6244], ["S", "18f", 0.0004, 0.3307, 0.4106]], "relaxed_in": "r²SCAN", "starting_structure": "a calculated one, made by putting other elements into a structure from the Materials Project or the Crystallography Open Database and relaxing it with the learned potential PET-OMat"}, "ground_state": {"method": "r²SCAN", "program": "dft", "energy_above_hull_meV_per_atom": 38, "magnetic_order": "none"}, "notes_on_the_results": {"notes": ["The conductivity would be 47% higher without four-phonon scattering, and unchanged in the relaxation-time approximation.", "Our own correction for the longest sound waves, which phono3py's mesh samples poorly, gives 12% of the conductivity.", "The grains' walls are taken to scatter every phonon. The conductivity in grains includes 0.24 W/(m K) of tunnelling, which was calculated again with the walls' scattering added to the modes' widths. The values by axis within one grain include tunnelling.", "Tunnelling isn't calculated again for the mean values without four-phonon scattering and with one isotope of each element, but is held at 0.24 W/(m K).", "By the fitted force constants, the lowest optical mode at Γ is 68 cm⁻¹, moving the atoms mostly perpendicular to c, with 81% of its kinetic energy on Cu and 19% on S; and the lowest mode of the waves that double the cell, at q = (0, 0, 3/2), is 36 cm⁻¹, moving the atoms mostly perpendicular to c, with 47% of its kinetic energy on Cu, 34% on La and 19% on S. Under 40 cm⁻¹ the fit can be off by tens of cm⁻¹, and can hide a weak instability. A mode can be low because its atoms are heavy, so these shares needn't show which atom is held most loosely.", "At 300 K its phonons are strongly damped. Heat then also shifts their frequencies, which is left out, and can change the value by a third or more.", "A separate calculation of its harmonic spectrum, by frozen waves, found no imaginary mode at its own wavevectors."]}, "run_times": {"this_property": ["Drawing of randomly displaced supercells: 2 s on 4 vCPUs (AMD EPYC).", "r²SCAN single point, 104 runs: from 10 s (42 atoms, 9 k-points) to 47 s (70 atoms, 12 k-points) on 16 vCPUs (AMD EPYC), summing to 37 min.", "r²SCAN DFPT permittivity and Born charges with their ground state (14 atoms, 4×4×4 k-mesh, further k-points of its own for the field's response): 38 s on 16 vCPUs (AMD EPYC).", "phono3py and FourPhonon, phonon Boltzmann transport with three-phonon scattering and randomly sampled four-phonon processes, after a fit of force constants to given forces (14 atoms, 729 three-phonon q-points): 5.2 min on 16 vCPUs (Intel Xeon).", "Together these used 11 vCPU-hours."]}}